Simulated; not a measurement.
{"formula": "ZnGa2O4", "space_group": "Imma", "property": "a calculation that gave no result", "of": {"calculation": "a search for hops corrected by DFT", "settings": {"ion": "O", "by": "interstitial", "charge": 0, "directions": 1}}, "method": {"name": "a search for hops corrected by DFT, for the crystal as relaxed in r²SCAN", "program": "UPET 0.3.1, and the DFT code"}, "notes": ["The remaining notes are on the crystal's structure and ground state.", "The gap of an oxide of Zn, Cd, In or tetravalent Sn in r²SCAN is often half the real one."], "structure": {"cell": {"a": 5.811, "b": 5.934, "c": 8.328}, "sites": [["Zn", "4c", 0.25, 0.25, 0.25], ["Ga", "4a", 0, 0, 0], ["Ga", "4e", 0, 0.25, 0.6347], ["O", "8h", 0, 0.005, 0.2354], ["O", "8i", 0.2352, 0.25, 0.9979]], "relaxed_in": "r²SCAN", "starting_structure": "a guess, made by putting other elements into another crystal's structure, and relaxing or resizing it with learned potentials"}, "ground_state": {"method": "r²SCAN", "program": "dft", "energy_above_hull_meV_per_atom": 57, "magnetic_order": "none"}, "notes_on_the_results": {"notes": ["No barrier is given for interstitial O in a neutral cell, since one candidate hop's saddle wasn't reached or wasn't sought, and the learned potential's rough energy halfway along it, 0.64 eV in this supercell, leaves open that this hop gives a lower path, once 0.05 eV is allowed for that energy's error. The search ran in the learned potential PET-MAD, in a supercell of 56 atoms that repeats every 8.3 Å, with the crystal's lattice held. The supercell is neutral, but its interstitial may pass charge to the crystal's bands, and a real one may be charged. As the potential relaxes it, without DFT, the interstitial can rest in several forms. Form A is at (0.27, 0.14, 0.04), with 1 Ga at 1.92 Å, 1 Zn at 2.00 Å and 1 O at 1.43 Å. Form B, which is 0.01 eV higher, is at (0.38, 0.25, 0.03), with 1 Ga at 1.84 Å, 1 Zn at 2.10 Å and 1 O at 1.42 Å. Form C, which is 0.32 eV higher, is at (0.08, 0.01, 0.69), with 1 Ga at 1.83 Å, 1 Zn at 2.02 Å and 1 O at 1.43 Å. Form D, which is 0.40 eV higher, is at (0.00, 0.09, 0.32), with 2 Zn at 1.97 Å and 1 O at 1.45 Å. In r²SCAN, with the potential's correction for the cell's size, form B is the lowest, and form A is 0.11 eV higher. Energies are counted from the interstitial's lowest form, and the potential's values, with the same correction for the cell's size, are in brackets. Those values, all of the potential's other figures below and the lengths of the hops come from structures that the potential relaxed and DFT didn't. The interstitial's hops calculated in r²SCAN are one from form C to form D, in which 2 atoms move, but not in step, by 2.98 and 0.79 Å, with its saddle at 0.90 eV (0.82); one from form C to form C, in which 2 atoms move together, by 0.79 and 0.79 Å, at 0.90 eV (0.82). For the form that is 0.11 eV higher, the lowest interstitial, the saddle at 0.90 eV and the saddle at 0.90 eV, DFT's energy is that of a structure which the potential relaxed and DFT didn't. The potential's own energies, on structures that it relaxed and DFT didn't, give 0.82 eV. Taken as they stand, DFT's give a path along a at 0.90 eV, which includes +0.04 eV for the cell's size, from structures that the potential relaxed and DFT didn't. That figure is at best an upper limit, and doesn't count as a value. For such a defect a potential can be much farther from DFT than for a simple ion in a salt. In the supercell the potential has 0.79 eV for the saddle that limits its own easiest path, and on the same structures, with no atom moved, a second potential, PET-OMat, has 0.68 eV.", "The remaining notes are on the crystal's structure and ground state.", "The crystal lies 57 meV per atom above another structure of this formula, one from the Materials Project in space group Fd-3m."]}, "run_times": {"this_calculation": ["The learned potential PET-MAD, relaxations and nudged elastic bands for an interstitial's hops, then single points of the smaller cell in PET-OMat (57 atoms, at least 21 paths, minima and saddles relaxed again with 225 atoms): 4.2 h on 16 vCPUs (AMD EPYC).", "The learned potential PET-MAD, finite-difference Hessian to precondition DFT's steps, 4 runs (57 atoms): 32 to 36 s each on 4 vCPUs (Intel Xeon), summing to 2.3 min.", "r²SCAN single point, 4 runs (57 atoms, 1 k-point, spin-polarised): 21 to 22 s each on 4 vCPUs (AMD EPYC), summing to 85 s.", "Together these used 67 vCPU-hours."]}}